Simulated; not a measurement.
{"formula": "C22H24Eu2O16", "space_group": "P-1", "property": "orbital make-up of the electronic states", "method": {"name": "r²SCAN+rVV10, with Löwdin's projections of the states", "program": "our DFT code", "known_error": "In our tests on 61 crystals, our DFT code and VASP agreed within 0.05 eV on a centre and 1 point on a share nine times in ten, but another choice of orbitals often changes a share by 10 to 60% of itself, and typically moves a centre by 0.1 eV, or by 0.3 for an early metal's d and 0.7 for a metal's p."}, "notes": ["Our DFT code projects the states on free atoms' orbitals, made orthogonal by Löwdin's method, and our own script averages over energy, so counts and shares are approximate.", "A shell's centre is the mean energy of the middle 80% of its filled states, over all its element's atoms, and its marks are the means around their 10% and 90% points. Its count includes its share of the bonds, so a formally empty shell has one too.", "What a shell has below the lowest energy that is counted, as in the 2s bands of N, O and F, is left out, so its count can be short.", "Energies are from the valence-band top, and states are counted down to −12 eV. A shell may have gaps between its marks, so its centre is a mean and needn't be a level. Weight in a distant band can pull a mark far out, and the centre too.", "The shares of the highest filled and the lowest empty state are means over any states that are degenerate with them. Those within 0.3 eV can differ, since a flatter band nearby can outweigh that state.", "The rest of the states lies in shells that aren't named, such as most elements' outer s, or in no orbital, as between the atoms. Most metals' empty p shells aren't projected on, so their neighbours' counts and shares take in part of that weight.", "The d shell of Eu is wide enough to take in part of the neighbours' states, so its weight in the filled states can be too high.", "These states are calculated without spin–orbit coupling, which would split Eu 4f.", "The remaining notes are on the crystal's structure and ground state.", "r²SCAN puts Eu's filled 4f levels too high, which narrows the gap of a compound of divalent Eu or closes it, and its volume can be 5% too small. It also binds trivalent Eu too weakly, by about 0.6 eV for each Eu atom beyond its usual error, in our test against measurement.", "Beside the open 4f shell of trivalent Ce, Eu or Yb, the gap in r²SCAN+rVV10 usually opens at the 4f levels, and was 4 to 8 times too narrow in our tests on five oxides.", "r²SCAN+rVV10 can choose the wrong magnetic order, or give one to a crystal that really has none."], "caution": "The crystal's structure or ground state is in some doubt; see the notes after the results.", "structure": {"cell": {"a": 6.777, "b": 9.858, "c": 10.57, "alpha": 90.91, "beta": 110.65, "gamma": 108.13}, "sites": [["Eu", "2i", 0.246, 0.4091, 0.0802], ["H", "2i", -0.0061, 0.6499, 0.6756], ["H", "2i", 0.1204, 0.8825, 1.0114], ["H", "2i", 0.1175, 0.8672, 0.3467], ["H", "2i", 0.1411, 0.4143, 0.5838], ["H", "2i", 0.1346, 0.6041, 0.4301], ["H", "2i", 0.2373, 0.7662, 0.0447], ["H", "2i", 0.187, 0.8421, 0.5895], ["H", "2i", 0.2721, 0.6726, 0.6849], ["H", "2i", 0.0915, 0.1436, 0.87], ["H", "2i", 0.3306, 0.252, 0.8752], ["H", "2i", 0.4272, 0.3257, 0.4531], ["H", "2i", 0.3847, 0.0576, 0.7655], ["C", "2i", 0.0219, 0.472, 0.569], ["C", "2i", 0.1172, 0.5964, 0.6869], ["C", "2i", 0.2333, 0.1134, 0.2385], ["C", "2i", 0.1748, 0.5451, 0.8238], ["C", "2i", 0.2, 0.9618, 0.4236], ["C", "2i", 0.2679, 0.0979, 0.3846], ["C", "2i", 0.2406, 0.9477, 0.56], ["C", "2i", 0.3747, 0.2197, 0.4829], ["C", "2i", 0.3501, 0.0687, 0.6586], ["C", "2i", 0.4169, 0.2053, 0.6201], ["C", "2i", 0.4658, 0.6643, 0.2762], ["O", "2i", 0.1206, 0.0053, 0.1489], ["O", "2i", 0.0295, 0.5046, 0.8782], ["O", "2i", 0.116, 0.7892, -0.0245], ["O", "2i", 0.1956, 0.2442, 0.8928], ["O", "2i", 0.3257, 0.2378, 0.214], ["O", "2i", 0.3667, 0.5376, 0.8859], ["O", "2i", 0.4171, 0.6784, 0.1492], ["O", "2i", 0.4175, 0.541, 0.3116]], "relaxed_in": "r²SCAN+rVV10", "starting_structure": "a measured one from the Crystallography Open Database"}, "values": {"filled_shells": {"Eu 5d": {"electrons_per_atom": 1.1, "centre_eV": -3.86, "lower_mark_eV": -7.4, "upper_mark_eV": -1.0}, "Eu 4f": {"electrons_per_atom": 6.2, "centre_eV": -1.01, "lower_mark_eV": -1.7, "upper_mark_eV": -0.3}, "H 1s": {"electrons_per_atom": 0.6, "centre_eV": -5.25, "lower_mark_eV": -9.1, "upper_mark_eV": -2.2}, "C 2p": {"electrons_per_atom": 2.6, "centre_eV": -4.4, "lower_mark_eV": -8.9, "upper_mark_eV": -0.7}, "O 2p": {"electrons_per_atom": 4.8, "centre_eV": -3.14, "lower_mark_eV": -7.2, "upper_mark_eV": -0.6}}, "shares_within_0.3_eV_of_the_valence_band_top_percent": {"O 2p": 53, "C 2p": 30, "Eu 4f": 15, "the rest": 2}, "shares_within_0.3_eV_of_the_conduction_band_bottom_percent": {"Eu 4f": 86, "O 2p": 11, "C 2p": 1, "the rest": 1}, "shares_of_the_highest_filled_state_percent": {"O 2p": 48, "C 2p": 43, "Eu 4f": 7, "the rest": 1}, "shares_of_the_lowest_empty_state_percent": {"Eu 4f": 91, "O 2p": 6, "C 2p": 1, "the rest": 1}, "other_spins_edge_below_the_valence_band_top_eV": 0.04, "other_spins_edge_above_the_conduction_band_bottom_eV": 3.28, "top_and_bottom_have_opposite_spins": false}, "ground_state": {"method": "r²SCAN+rVV10", "program": "our DFT code", "energy_above_hull_meV_per_atom": 112, "magnetic_order": "ferromagnetic", "kind_of_order_is_decided_in_this_method": false}, "notes_on_the_results": {"notes": ["The remaining notes are on the crystal's structure and ground state.", "The crystal's relaxation moved far from the starting structure.", "Its Eu has a moment of about 6 μB, which marks it as trivalent, or nearly so. The real trivalent ion has no moment in its ground state, since its orbital moment, which is left out here, cancels its spin. r²SCAN+rVV10 also puts its one empty majority-spin 4f level at or just above the Fermi level, which closes any real gap or makes it far too narrow.", "The magnetic order is undecided, since the lowest states are too close to rank with confidence."]}, "run_times": {"this_property": ["Our DFT code, r²SCAN+rVV10 single point with density of states (64 atoms, 60 k-points, 324-point k-mesh for the density of states, spin-polarised): 9.7 min on 16 vCPUs (AMD EPYC)."]}}